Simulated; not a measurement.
{"formula": "Ba2TiS4", "space_group": "Pnma", "property": "point defect", "of": {"defect": "Ti vacancy"}, "method": {"name": "r²SCAN+rVV10 supercell at one k-point, searched from several starting structures in PBEsol, corrected for its size, and set against HSE06's band edges", "program": "VASP 6.6.1, with our DFT code for the band edges and the permittivity, and pydefect 0.10.1 for the correction"}, "notes": ["Charges from +4 to −4 were calculated, in a supercell of 56 atoms whose images lie 11.4 Å apart. There, at one mean-value k-point, away from Γ, VASP relaxed 59 defect structures with PBEsol, and then, with r²SCAN+rVV10, the best at each charge that the defect held. A relaxation stops, often at its first step in the second functional, once it is predicted to gain under 4 meV more in the first or 8 meV in the second, and that gain is counted. One that runs out of steps may have up to 50 meV left. The size correction (after Kumagai and Oba) uses a static permittivity of 12 to 20 by axis.", "The remaining notes are on the crystal's structure and ground state.", "The gap in r²SCAN+rVV10 is typically 20 to 30% too narrow, by our tests."], "caution": "Some of these results are doubtful; see the notes after them.", "structure": {"cell": {"a": 9.083, "b": 6.815, "c": 12.329}, "sites": [["Ba", "4c", 0.0246, 0.25, 0.1734], ["Ba", "4c", 0.367, 0.25, 0.9168], ["Ti", "4c", 0.2721, 0.25, 0.5737], ["S", "4c", 0.0187, 0.25, 0.9067], ["S", "4c", 0.1927, 0.25, 0.4009], ["S", "8d", 0.1672, 0.5096, 0.6503]], "relaxed_in": "r²SCAN+rVV10", "starting_structure": "a measured one from the Crystallography Open Database"}, "values": {"stable_charges": null, "transition_levels": null, "formation_energy_with_fermi_level_at_valence_band_top_eV": null, "formation_energy_with_fermi_level_in_mid_gap_eV": null}, "ground_state": {"method": "r²SCAN+rVV10", "program": "our DFT code", "energy_above_hull_meV_per_atom": 0, "magnetic_order": "none"}, "notes_on_the_results": {"notes": ["The band edges are HSE06's, by our DFT code, 3.0 eV apart. Aligned by the mean electrostatic potential, HSE06's valence-band top lies 0.33 eV below r²SCAN+rVV10's, and its conduction-band bottom 0.26 eV above r²SCAN+rVV10's, whose gap is 2.37 eV with the supercell's settings. Unless it is said below, a deep level stays put while those edges move, so its depth changes by that edge's shift.", "The defect's levels aren't settled, since at a charge of +4 the whole cell rearranged. Started from the same rearrangement, the perfect supercell gains nothing that matters in PBEsol, so the rearrangement is the defect's own, and reaches too far for this cell.", "The study goes on without counting those runs of the defect, so none of the numbers below is settled. That leaves no calculated state at a charge of +4, though one there may be stable. It may lie far lower, so any formation energy below may be far too high, and any charge beyond those that were calculated is a guess. As the Fermi level rises through the gap, the defect's charge goes from +2 to 0, then −2, then −4. (+2/0) lies 1.41 eV above the valence-band top and 1.55 eV below the conduction-band bottom. It takes more than one electron at once (negative U), and there the charge +1 lies 0.31 eV higher. (0/−2) lies 1.82 eV above the valence-band top and 1.13 eV below the conduction-band bottom. It takes more than one electron at once (negative U), and there the charge −1 lies 0.50 eV higher. (−2/−4) lies 2.41 eV above the valence-band top and 0.54 eV below the conduction-band bottom. It takes more than one electron at once (negative U), and there the charge −3 lies 0.24 eV higher with its hole self-trapped (and its self-interaction taken out).", "At a charge of −4, one Ba atom nearby moves 1.3 Å towards the site, and then has 8 S at 3.08 to 3.56 Å. At a charge of −2, its 4 nearest S (at first 2.22 to 2.25 Å away) move by up to 0.3 Å outwards and 0.4 Å inwards, and two S have formed a bond of 2.10 Å. At a charge of 0, one S atom nearby moves 2.1 Å, into the empty site, and then has 2 S at 2.07 Å. At a charge of +2, one S atom nearby moves 2.0 Å, into the empty site, and then has 3 S at 2.05 Å.", "Formation energy, not settled: 1.26 eV with the Fermi level in mid-gap (−1.56 eV at the valence-band top and −2.09 eV at the conduction-band bottom), under the conditions of growth that favour the defect most, with a chemical potential, counted from the element at 0 K, of −4.68 eV for Ti, in equilibrium with solid Ba₃TiS₅ from the Materials Project and solid BaS₃ from the Materials Project. Under the conditions that favour it least, it costs 2.72 eV more. Where the energy is below zero, the defect would form until it had moved the Fermi level.", "At a charge of +1 the defect can capture a hole from the valence-band top, which frees 1.72 eV. Its luminescence isn't settled, since its levels aren't, so these numbers are only for information. The atoms then move, by 6.7 amu^½ Å in mass-weighted distance, and give 1.43 eV to phonons, so the emission peaks at 0.29 eV. Of that relaxation, 0.18 eV is the correction for the cell's size, mostly for the ions' polarisation beyond it. The motion and its forces are only those within the cell. By the forces that set off that motion, the phonons' mean energy is 20 meV, and so the Huang–Rhys factor is 72. That makes the band 0.40 eV wide at half its height in the cold, and 0.65 eV at 300 K. The two states' parabolas cross 0.01 eV up, which is the classical barrier to capture without light. Any error in HSE06's gap passes into these energies. This capture is at the level (+2/+1), 1.72 eV above the valence-band top and 1.24 eV below the conduction-band bottom. That isn't among the levels above, since the state at a charge of +1 misses being stable by 0.31 eV where it comes nearest. In that state, with one unpaired electron and 81% of the atoms' spin on two S, one S atom nearby moves 1.6 Å towards the site, and then has 2 S at 2.04 Å.", "At a charge of +4 and +2 at least one starting structure didn't settle, or rearranged the whole cell, and is left out. At a charge of −2 or above, the vacancy's holes can bond the anions around it in many ways. So further starting structures brought those anions together, or moved one towards the empty site. The most promising new structures, if any, were also relaxed in r²SCAN+rVV10, and count where it finds them clearly lower. A still lower one isn't ruled out.", "These further numbers aren't settled. A state at a charge of +4 isn't counted, since the whole cell rearranged. If it is counted, then by r²SCAN+rVV10's own states, at +4, +3, +2, +1, 0, −1, −2, −3 and −4, without the trapped one, the uncounted state at a charge of +4 misses being stable by 0.02 eV.", "At a charge of +2 it has in effect become S on Ti's site beside a vacancy of S. No barrier to that change was calculated, so a plain vacancy may persist, with other levels. Only the nearest neighbours are listed, so longer bonds may be left out.", "The remaining notes are on the crystal's structure and ground state.", "Learned potentials relaxed some other structures of this formula and put them higher, and DFT didn't calculate them, so one may still be lower."], "on_the_method": {"known_error": "This sort of defect wasn't checked systematically, but donors' levels deeper than 0.1 eV were 0.4 eV from measured ones on average, and anion vacancies' 0.6 eV; formation energies were 0.5 eV off for Schottky and Frenkel pairs, nearly all in halides, and a like calculation of neutral oxygen vacancies was 0.8 eV off."}}, "run_times": {"this_property": ["Our DFT code, r²SCAN single point (28 atoms, 18 k-points): 20 s on 4 vCPUs (AMD EPYC).", "Our DFT code, r²SCAN single point (28 atoms, 48 k-points): 13 s on 16 vCPUs (AMD EPYC).", "Our DFT code, r²SCAN single point with band energies, 2 runs (28 atoms, 18 k-points): 13 s (bands at 19 k-points) and 23 s (bands at 44 k-points) on 16 vCPUs (AMD EPYC).", "Our DFT code, HSE06 single point with band energies (28 atoms, 18 k-points, bands at 1 k-point): 3.7 min on 32 vCPUs (AMD EPYC).", "Our DFT code, r²SCAN single point with band energies (28 atoms, 32 k-points, bands at 4 k-points): 14 s on 16 vCPUs (AMD EPYC).", "Our DFT code, r²SCAN DFPT Γ-point phonons, permittivity and Born charges with their ground state (28 atoms, 24 k-points, further k-points of its own for the field's response): 1.8 min on 16 vCPUs (AMD EPYC).", "pydefect, finite-size charge corrections, 66 runs: 1 to 3 s each on 4 vCPUs, summing to 2.7 min.", "Its runs, timed or not, include those on the perfect crystal, and any on an element, but not those behind its hull of competing phases."]}}